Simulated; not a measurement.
{"formula": "BiGa2Al(BO3)4", "space_group": "C2", "property": "lattice thermal conductivity", "of": {"temperature_K": 300}, "method": {"name": "the phonons' Boltzmann equation with three-phonon, four-phonon and isotope scattering, and wave-like tunnelling between branches, on forces from r²SCAN", "program": "The DFT code, phono3py 4.13 and FourPhonon 1.3, with our own scripts for the force constants", "known_error": "In our test of r²SCAN near 300 K on 44 crystals that are bonded in three dimensions, it lay typically 13% above single crystals' measured values and 50% above polycrystals', and one in ten was off by a factor of 2."}, "notes": ["Ga and Al are ordered here on sites with like surroundings, over which a real sample may mix them at random. The conductivity is the ordered model's. Scattering by disorder is left out, so the disordered alloy's may be several times lower, above all where it mixes unlike masses.", "The conductivity is a mean over directions, for the perfect lattice as it is at 0 K, whether or not that survives to this temperature.", "The force constants were fitted to the forces in 142 randomly displaced supercells, with Born charges found by perturbation theory with r²SCAN.", "The strongest bonds set the cubic forces' share, which says little of a loosely held atom.", "The carriers' medians are weighted by the heat that each mode carries, and that of the free path needn't be the product of the other two. These medians follow whichever modes still carry the heat, so more scattering can raise them.", "Branches are counted from the lowest at each wavevector.", "The phonons' mesh has 350 wavevectors, and a listed mode's share of the heat is that of all its equivalent wavevectors together. The modes nearest Γ also stand for the longer waves that the mesh misses, so their shares, and those of the lowest frequencies, depend on the mesh.", "Tunnelling between branches is in the conductivity, and is left out of the shares of the heat and of the medians.", "Wavevectors q are in the reciprocal axes of the conventional cell.", "The vibrations are calculated without spin–orbit coupling, which can shift them with such heavy atoms.", "The remaining notes are on the crystal's structure and ground state.", "With spin–orbit coupling a gap in r²SCAN is usually too narrow, so it needn't be nearer the real one than the gap without."], "structure": {"cell": {"a": 7.351, "b": 9.45, "c": 6.007, "beta": 113.42}, "sites": [["Bi", "2a", 0, -0.0005, 0], ["Ga", "4c", 0.2248, 0.2219, 0.5557], ["Al", "2a", 0, 0.554, 0], ["B", "2b", 0, 0.4998, 0.5], ["B", "2b", 0, 0.9442, 0.5], ["B", "4c", 0.222, 0.2776, 0.0556], ["O", "2b", 0, 0.0896, 0.5], ["O", "2b", 0, 0.3535, 0.5], ["O", "4c", 0.0672, 0.5717, 0.3461], ["O", "4c", 0.0919, 0.8763, 0.3731], ["O", "4c", 0.1719, 0.2013, 0.2169], ["O", "4c", 0.1975, 0.421, 0.0286], ["O", "4c", 0.1999, 0.7031, 0.0842]], "relaxed_in": "r²SCAN", "starting_structure": "a calculated one from the Materials Project"}, "values": {"conductivity_W_per_m_K": 6.4, "conductivity_by_axis_W_per_m_K": {"a": 6.2, "b": 6.5, "c": 6.4}, "isotopically_pure_conductivity_W_per_m_K": 6.4, "conductivity_in_100_nm_grains_W_per_m_K": 4.7, "frequency_below_which_heat_is_carried_in_100_nm_grains_cm-1": {"50%": 102, "90%": 250}, "percent_of_heat_by_the_lowest_three_branches_in_100_nm_grains": 46, "lattice_thermal_diffusivity_mm2_per_s": 2.4, "isochoric_heat_capacity_MJ_per_m3_K": 2.68, "heat_carriers": {"median_free_path_nm": 20, "median_speed_km_per_s": 2.7, "median_lifetime_ps": 9.6, "percent_of_heat_capacity_that_carries_half_the_heat": 1.8}, "frequency_below_which_heat_is_carried_cm-1": {"50%": 75, "90%": 220}, "percent_of_heat_by_frequency_cm-1": {"0 to 50": 25, "50 to 100": 35, "100 to 150": 19, "150 to 200": 8, "200 to 250": 5, "250 to 300": 2, "300 to 350": 1, "over 350": 4}, "percent_of_heat_by_branch": {"1": 23, "2": 21, "3": 14, "4": 10, "5": 8, "6": 8, "7 to 60": 17}, "modes_that_carry_the_most_heat": [{"branch": 3, "at": "q = (0, 1/5, 0)", "equivalent_wavevectors": 2, "frequency_cm-1": 57, "speed_km_per_s": 6.8, "lifetime_ps": 26, "percent_of_heat": 3.7}, {"branch": 2, "at": "q = (0, 0, 1/7)", "equivalent_wavevectors": 2, "frequency_cm-1": 33, "speed_km_per_s": 3.4, "lifetime_ps": 68, "percent_of_heat": 3.1}, {"branch": 1, "at": "q = (0, 0, 1/7)", "equivalent_wavevectors": 2, "frequency_cm-1": 29, "speed_km_per_s": 3.3, "lifetime_ps": 64, "percent_of_heat": 2.7}, {"branch": 1, "at": "q = (0, 1/5, 0)", "equivalent_wavevectors": 2, "frequency_cm-1": 23, "speed_km_per_s": 3.0, "lifetime_ps": 86, "percent_of_heat": 2.4}, {"branch": 2, "at": "q = (1/5, 1/5, 0)", "equivalent_wavevectors": 4, "frequency_cm-1": 45, "speed_km_per_s": 3.0, "lifetime_ps": 36, "percent_of_heat": 2.2}, {"branch": 3, "at": "q = (0, 0, 1/7)", "equivalent_wavevectors": 2, "frequency_cm-1": 60, "speed_km_per_s": 6.0, "lifetime_ps": 15, "percent_of_heat": 2.1}, {"branch": 3, "at": "q = (1/5, 0, 0)", "equivalent_wavevectors": 2, "frequency_cm-1": 60, "speed_km_per_s": 4.8, "lifetime_ps": 21, "percent_of_heat": 2.0}, {"branch": 1, "at": "q = (1/5, 0, 0)", "equivalent_wavevectors": 2, "frequency_cm-1": 35, "speed_km_per_s": 3.2, "lifetime_ps": 42, "percent_of_heat": 1.9}], "heat_capacity_weighted_anharmonic_linewidth_percent_of_frequency": 1.5, "cubic_forces_at_classical_thermal_displacements_percent_of_harmonic": 12, "four_phonon_percent_of_heat_carrying_phonons_scattering": 5, "tunnelling_percent_of_conductivity": 7}, "ground_state": {"method": "r²SCAN", "program": "dft", "energy_above_hull_meV_per_atom": 8, "magnetic_order": "none"}, "notes_on_the_results": {"notes": ["The conductivity would be 5% higher without four-phonon scattering, and unchanged in the relaxation-time approximation.", "Our own correction for the longest sound waves, which phono3py's mesh samples poorly, gives 12% of the conductivity.", "The grains' walls are taken to scatter every phonon. The conductivity in grains includes 0.48 W/(m K) of tunnelling, which was calculated again with the walls' scattering added to the modes' widths.", "Tunnelling isn't calculated again for the mean values without four-phonon scattering and with one isotope of each element, but is held at 0.47 W/(m K).", "By the fitted force constants, the lowest optical mode at Γ is 60 cm⁻¹, with 43% of its kinetic energy on Bi, 37% on O and 14% on Ga; and the lowest mode of the waves that double the cell, at q = (1/2, 1/2, 0), is 56 cm⁻¹, with 76% of its kinetic energy on Bi and 13% on O. A mode can be low because its atoms are heavy, so these shares needn't show which atom is held most loosely.", "A separate calculation of its harmonic spectrum, by frozen waves, found no imaginary mode at its own wavevectors.", "The remaining notes are on the crystal's structure and ground state.", "Without spin–orbit coupling, a wide gap in r²SCAN of an oxide of Bi is typically within about 10% of the measured edge of absorption."]}, "run_times": {"this_property": ["Drawing of randomly displaced supercells: 3 s on 4 vCPUs (AMD EPYC).", "r²SCAN single point, 106 runs: from 4 s (60 atoms, 2×2×2 k-mesh) to 17 s (100 atoms, 9 k-points) on 16 vCPUs (AMD EPYC), summing to 16 min.", "r²SCAN single point, 40 runs: from 11 s (60 atoms, 4 k-points) to 21 s (80 atoms, 4 k-points) on 4 vCPUs (AMD EPYC), summing to 11 min.", "r²SCAN DFPT permittivity and Born charges with their ground state (20 atoms, 45 k-points, further k-points of its own for the field's response): 13 s on 16 vCPUs (AMD EPYC).", "phono3py and FourPhonon, phonon Boltzmann transport with three-phonon scattering and randomly sampled four-phonon processes, after a fit of force constants to given forces (20 atoms, 350 three-phonon q-points): 15 min on 16 vCPUs (AMD EPYC).", "Together these used 9.1 vCPU-hours."]}}